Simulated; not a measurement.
{"formula": "CsPbVS4", "space_group": "P2_1/m", "property": "lattice thermal conductivity", "of": {"temperature_K": 300}, "method": {"name": "harmonic phonons by finite displacements in r²SCAN+rVV10", "program": "Our DFT code for the forces and phonopy 4.13 for the interpolation, with our own scripts for the force constants and sums", "known_error": "In our tests of r²SCAN, 11 of 136 crystals with a measured structure had an imaginary mode, and in 7 crystals whose lowest mode was at 20i to 73i cm⁻¹, VASP's lay within 9 cm⁻¹ of it."}, "notes": ["Wavevectors q are in the reciprocal axes of the conventional cell.", "The vibrations are calculated without spin–orbit coupling, which can shift them with such heavy atoms."], "caution": "Some of these results are doubtful; see the notes after them.", "structure": {"cell": {"a": 6.702, "b": 6.858, "c": 9.245, "beta": 108.19}, "sites": [["Cs", "2e", 0.2172, 0.25, 0.4303], ["Pb", "2e", 0.255, 0.25, 0.9502], ["V", "2e", 0.6958, 0.25, 0.8221], ["S", "2e", 0.8882, 0.25, 0.6749], ["S", "2e", 0.891, 0.25, 0.0543], ["S", "4f", 0.5077, 0.5005, 0.2151]], "relaxed_in": "r²SCAN+rVV10", "starting_structure": "a calculated one from the Alexandria database"}, "values": {"conductivity_W_per_m_K": null}, "ground_state": {"method": "r²SCAN+rVV10", "program": "our DFT code", "energy_above_hull_meV_per_atom": 0, "magnetic_order": "none"}, "notes_on_the_results": {"notes": ["No conductivity was calculated, since the Boltzmann equation needs every phonon to be real.", "There are imaginary modes at 4 of the 8 wavevectors that were calculated. The lowest calculated mode is 35i cm⁻¹ at q = (0, 0, 1/2). It has 45% of its kinetic energy on S and 42% on Pb, and moves the atoms mostly along b. S moves furthest. So the crystal would distort at 0 K, unless zero-point motion prevents it. Heat can make such a structure stable, which harmonic phonons can't show.", "The remaining notes are on the crystal's structure and ground state.", "Spin–orbit coupling narrows the gap in r²SCAN+rVV10 little, if at all. In our tests on such compounds of Pb, Bi or Po, that gap was typically 20 to 30% narrower than HSE06's, which may itself be too wide."]}, "run_times": {"this_property": ["Our DFT code, r²SCAN+rVV10 single point, 110 runs: from 11 s (14 atoms, 96 k-points) to 71 s (28 atoms, 48 k-points) on 16 vCPUs, summing to 71 min.", "Our DFT code, r²SCAN DFPT permittivity and Born charges with their ground state (14 atoms, 36 k-points, further k-points of its own for the field's response): 44 s on 16 vCPUs (Intel Xeon).", "phonopy, phonon spectrum and thermal properties from given force constants (14 atoms): 4 s on 4 vCPUs (AMD EPYC).", "phonopy, phonon density of states from given force constants (14 atoms): 2 s on 4 vCPUs (AMD EPYC).", "Together these used 19 vCPU-hours."]}}